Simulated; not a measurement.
{"formula": "C16H16BrNO3", "space_group": "P-1", "property": "orbital make-up of the electronic states", "method": {"name": "r²SCAN+rVV10, with Löwdin's projections of the states", "program": "our DFT code", "known_error": "In our tests on 61 crystals, our DFT code and VASP agreed within 0.05 eV on a centre and 1 point on a share nine times in ten, but another choice of orbitals often changes a share by 10 to 60% of itself, and typically moves a centre by 0.1 eV, or by 0.3 for an early metal's d and 0.7 for a metal's p."}, "notes": ["Our DFT code projects the states on free atoms' orbitals, made orthogonal by Löwdin's method, and our own script averages over energy, so counts and shares are approximate.", "A shell's centre is the mean energy of the middle 80% of its filled states, over all its element's atoms, and its marks are the means around their 10% and 90% points. Its count includes its share of the bonds, so a formally empty shell has one too.", "What a shell has below the lowest energy that is counted, as in the 2s bands of N, O and F, is left out, so its count can be short.", "Energies are from the valence-band top, and states are counted down to −12 eV. A shell may have gaps between its marks, so its centre is a mean and needn't be a level. Weight in a distant band can pull a mark far out, and the centre too.", "The shares of the highest filled and the lowest empty state are means over any states that are degenerate with them. Those within 0.3 eV can differ, since a flatter band nearby can outweigh that state.", "The rest of the states lies in shells that aren't named, such as most elements' outer s, or in no orbital, as between the atoms.", "These states are calculated without spin–orbit coupling, which would split Br 4p.", "The remaining notes are on the crystal's structure and ground state.", "In a crystal of molecules, the gap in r²SCAN+rVV10 was typically 35 to 45% narrower than by G₀W₀ in our tests."], "structure": {"cell": {"a": 7.83, "b": 9.721, "c": 10.697, "alpha": 93.02, "beta": 108.8, "gamma": 109.9}, "sites": [["C", "2i", 0.0626, 0.1676, 0.3227], ["C", "2i", 0.0642, 0.2213, 0.4463], ["C", "2i", 0.0977, 0.7728, 0.3912], ["C", "2i", 0.1025, 0.8343, 0.5192], ["C", "2i", 0.106, 0.9462, 0.7681], ["C", "2i", 0.1074, 0.7028, -0.0019], ["C", "2i", 0.1093, 0.7491, 0.1237], ["C", "2i", 0.2364, 0.6371, 0.9904], ["C", "2i", 0.2381, 0.7298, 0.2409], ["C", "2i", 0.2619, 0.4756, 0.5027], ["C", "2i", 0.2622, 0.1034, 0.9829], ["C", "2i", 0.2689, 0.9468, 0.6119], ["C", "2i", 0.2723, 0.0021, 0.7348], ["C", "2i", 0.3594, 0.1583, 0.3277], ["C", "2i", 0.3629, 0.6132, 0.1044], ["C", "2i", 0.365, 0.6614, 0.2295], ["H", "2i", 0.0469, 0.2875, 0.6855], ["H", "2i", 0.008, 0.7193, 0.9085], ["H", "2i", 0.0154, 0.8063, 0.1316], ["H", "2i", 0.1584, 0.5172, 0.5234], ["H", "2i", 0.2165, 0.1288, 0.064], ["H", "2i", 0.2455, 0.4743, 0.3973], ["H", "2i", 0.2909, 0.0403, 0.2826], ["H", "2i", 0.3167, 0.2037, 0.9429], ["H", "2i", 0.377, 0.0592, 0.0192], ["H", "2i", 0.3967, 0.9926, 0.5851], ["H", "2i", 0.4026, 0.0901, 0.8035], ["H", "2i", 0.41, 0.5469, 0.5669], ["H", "2i", 0.4195, 0.172, 0.437], ["H", "2i", 0.4616, 0.5604, 0.0968], ["H", "2i", 0.4695, 0.6504, 0.3197], ["H", "2i", 0.4756, 0.2131, 0.2912], ["O", "2i", 0.0918, 0.9942, 0.8836], ["O", "2i", 0.221, 0.2289, 0.2867], ["O", "2i", 0.231, 0.3296, 0.5346], ["N", "2i", 0.2534, 0.7833, 0.3693], ["Br", "2i", 0.2479, 0.5868, 0.8196]], "relaxed_in": "r²SCAN+rVV10", "starting_structure": "a measured one from the Crystallography Open Database"}, "values": {"filled_shells": {"C 2p": {"electrons_per_atom": 2.7, "centre_eV": -5.23, "lower_mark_eV": -9.3, "upper_mark_eV": -1.2}, "H 1s": {"electrons_per_atom": 0.7, "centre_eV": -5.61, "lower_mark_eV": -9.4, "upper_mark_eV": -2.7}, "O 2p": {"electrons_per_atom": 4.2, "centre_eV": -4.46, "lower_mark_eV": -8.1, "upper_mark_eV": -1.2}, "N 2p": {"electrons_per_atom": 3.6, "centre_eV": -3.64, "lower_mark_eV": -8.9, "upper_mark_eV": -0.4}, "Br 4p": {"electrons_per_atom": 5.0, "centre_eV": -2.77, "lower_mark_eV": -5.8, "upper_mark_eV": -1.4}}, "shares_within_0.3_eV_of_the_valence_band_top_percent": {"C 2p": 65, "N 2p": 13, "O 2p": 10, "Br 4p": 7, "H 1s": 2, "the rest": 2}, "shares_within_0.3_eV_of_the_conduction_band_bottom_percent": {"C 2p": 74, "N 2p": 17, "O 2p": 3, "Br 4p": 1, "H 1s": 1, "the rest": 5}, "shares_of_the_highest_filled_state_percent": {"C 2p": 62, "N 2p": 14, "Br 4p": 12, "O 2p": 8, "H 1s": 2, "the rest": 2}, "shares_of_the_lowest_empty_state_percent": {"C 2p": 73, "N 2p": 17, "O 2p": 3, "H 1s": 1, "the rest": 5}}, "ground_state": {"method": "r²SCAN+rVV10", "program": "our DFT code", "energy_above_hull_meV_per_atom": 285, "magnetic_order": "none"}, "run_times": {"this_property": ["Our DFT code, r²SCAN+rVV10 single point with density of states (74 atoms, 36 k-points, 336-point k-mesh for the density of states): 5.9 min on 16 vCPUs (Intel Xeon)."]}}